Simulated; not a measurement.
{"formula": "PaFeH5", "space_group": "Immm", "property": "relaxed structure and formation energy", "method": {"name": "r²SCAN", "program": "dft", "known_error": "On compounds of Pa to Cm in our tests, with or without rVV10, it missed over 50 measured formation enthalpies by 0.07 to 0.08 eV per atom and 147 volumes by 2.2% on average. Its competing phases and elements may have used any of our builds. Put on one zero, their energies agreed within 0.13 meV per atom in nine of ten, but about one magnetic run in fifty ended in another state."}, "notes": ["A learned potential took the relaxation's first steps, and DFT finished it. No distortion of lower symmetry was looked for, except any that an order of spins or orbitals brings, so the crystal may be unstable against one.", "The values with spin–orbit coupling rest on a further run, with no atom moved and the spins started along c. All the others leave it out. With Pa to Cm we haven't tested the coupling's effect on the formation energy against measurement, and it can differ much between functionals and between programs.", "The hull is built from a list of measured and predicted phases of these elements, in the same method. Most of those were relaxed by a learned potential and then loosely by DFT, which in a few left the potential's cell as it was.", "In our tests the cohesive energies of 22 transition metals missed by 0.4 eV per atom on average, and a compound carries its elements' errors in proportion.", "In our tests the cohesive energies of Th to Cm missed by up to 1 eV per atom.", "The states at the Fermi level are averaged over about 0.1 eV.", "The formation energy leaves out zero-point energy, which matters with so much hydrogen.", "A label such as H1 counts that element's sites, in the structure's order.", "Our list of phases has no other structure of this formula, so none was compared.", "Few compounds of Pa have been made, so a missing competing phase is likelier than usual.", "A partly filled 5f shell has several states in r²SCAN, and a calculation can end in one that is up to 0.1 eV per atom above the lowest, with another gap and another ranking of the magnetic orders. In our tests, r²SCAN's volumes for metals with moments on uranium, plutonium or americium ran from 6% too small to 15% too large.", "Protactinium has no stable isotope, so this crystal is radioactive.", "DFT can miss strong correlation in the 5f bands of protactinium, so the real states at the Fermi level may be quite different.", "r²SCAN can give a metal moments that are too large, or that the real one lacks, and can choose the wrong order.", "r²SCAN puts the magnetic metals Cr, Fe and Co too low in energy beside many of their compounds, so this crystal's energy above the hull may be too high."], "caution": "Some of these results are doubtful; see the notes after them.", "structure": {"cell": {"a": 3.866, "b": 4.437, "c": 6.298}, "sites": [["Pa", "2a", 0, 0, 0], ["Fe", "2c", 0.5, 0.5, 0], ["H", "2d", 0.5, 0, 0.5], ["H", "8l", 0, 0.2639, 0.3322]], "relaxed_in": "r²SCAN", "before_relaxation": {"source": "a calculated one from the Alexandria database", "space_group": "Immm", "cell": {"a": 3.893, "b": 4.335, "c": 6.182}, "sites": [["Pa", "2a", 0, 0, 0], ["Fe", "2c", 0.5, 0.5, 0], ["H", "2d", 0.5, 0, 0.5], ["H", "8l", 0, 0.2741, 0.3288]]}}, "values": {"formation_energy_eV_per_atom": -0.265, "energy_above_hull_meV_per_atom": 39, "cohesive_energy_eV_per_atom": 3.51, "band_gap_eV": 0.0, "states_at_fermi_level_per_eV_per_atom": 0.32, "unenhanced_sommerfeld_coefficient_mJ_per_K2_per_mol_of_atoms": 0.76, "density_g_per_cm3": 8.97, "volume_Å3_per_atom": 7.72, "magnetic_order": "antiferromagnetic", "kind_of_order_is_decided_in_this_method": true, "net_moment_μB_per_formula_unit": 0.0, "formation_energy_with_spin_orbit_eV_per_atom": -0.268, "band_gap_with_spin_orbit_eV": 0.0, "states_at_fermi_level_with_spin_orbit_per_eV_per_atom": 0.4, "dimensions_of_bonding": 3, "is_polar": false, "nearest_neighbours_Å": {"Fe–H": 1.58, "Pa–H": 2.22}, "neighbours": {"Pa": "14 H (2 at 2.22, 4 at 2.40 and 8 at 2.44 Å) and 6 Fe (4 at 2.94 and 2 at 3.15 Å)", "Fe": "6 H (4 at 1.58 and 2 at 1.93 Å) and 6 Pa (4 at 2.94 and 2 at 3.15 Å) [FeH₆ octahedron, uneven bonds, angles 84 to 96°]", "H1": "2 Fe at 1.93 Å (180° apart) and 2 Pa at 2.22 Å", "H2": "1 Fe at 1.58 Å and 3 Pa (1 at 2.40 and 2 at 2.44 Å)"}, "shortest_distances_of_other_pairs_Å": {"Pa–Pa": 3.87, "Fe–Fe": 3.87}, "lowest_mixture_of_other_formulas": [{"formula": "PaFeH6", "space_group": "R-3m", "share_of_atoms": 0.635, "formation_energy_eV_per_atom": -0.288, "structure_is_by_analogy": true}, {"formula": "Pa4H15", "space_group": "I-43d", "share_of_atoms": 0.302, "formation_energy_eV_per_atom": -0.402, "structure_is_by_analogy": true}, {"formula": "Fe", "share_of_atoms": 0.064}], "energy_above_that_mixture_meV_per_atom": 39}, "notes_on_the_results": {"notes": ["Through its 14 H, Pa shares faces with 2 Pa and 4 Fe, edges with 8 Pa and 2 Fe, and corners with 2 Pa. Through its 6 H, Fe shares faces with 4 Pa, edges with 2 Pa, and corners with 2 Fe (Fe–H–Fe 180°).", "The formation energy is relative to tetragonal Pa, ferromagnetic bcc Fe and H₂ molecules.", "The moments on protactinium are the spins alone, without the orbital moment, which opposes the spin and is usually as large or larger. The real moments on protactinium, and their order, may be quite different, and in many such metals they vanish."]}, "run_times": {"relaxation_and_ground_state": ["The learned potential PET-OMat, first guess at the structure, which DFT may not use (7 atoms): 16 s on 4 vCPUs (AMD EPYC).", "r²SCAN single point, 2 runs (7 atoms, spin-polarised): 22 s (192 k-points) and 38 s (768 k-points, light settings) on 4 vCPUs (Intel Xeon).", "r²SCAN relaxation, 8 runs (spin-polarised): from 12 s (7 atoms, 720 k-points, 9 steps) to 62 s (28 atoms, 200 k-points, 7 steps) on 16 vCPUs (Intel Xeon), summing to 4.0 min.", "r²SCAN relaxation (7 atoms, 700 k-points, 6 steps): 18 s on 4 vCPUs (Intel Xeon).", "r²SCAN single point, 6 runs (7 atoms, light settings): from 8 s (10×10×10 k-mesh) to 23 s (10×10×10 k-mesh, spin-polarised) on 4 vCPUs (Intel Xeon), summing to 1.7 min.", "r²SCAN single point, 17 runs (spin-polarised): from 7 s (14 atoms, 384 k-points, light settings) to 32 s (28 atoms, 252 k-points, light settings) on 16 vCPUs (Intel Xeon), summing to 4.2 min.", "r²SCAN single point with band energies (14 atoms, 1,000 k-points, bands at 578 k-points, spin-polarised): 40 s on 16 vCPUs (Intel Xeon).", "r²SCAN single point with density of states (14 atoms, 196 k-points, 1,568-point k-mesh for the density of states, spin-polarised): 26 s on 16 vCPUs (Intel Xeon).", "r²SCAN+SOC single point with density of states (14 atoms, 196 k-points, 1,568-point k-mesh for the density of states): 62 s on 16 vCPUs (Intel Xeon).", "Together these used 3.0 vCPU-hours."]}}